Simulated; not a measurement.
{"formula": "Tl2CO3", "space_group": "C2/m", "property": "Bader charges", "method": {"name": "r²SCAN+rVV10, with Bader's analysis of the density", "program": "our DFT code", "known_error": "In our tests on over 100 crystals, our DFT code's and VASP's mean charges of an element differed by 0.01 e in the median, and by about 0.3 e at most, in perchlorates, where our DFT code's match a calculation with all the electrons."}, "notes": ["A Bader charge is not an oxidation state: in a salt it's usually smaller, and in an alloy it also counts how the atoms share the space.", "Our own script averages the atoms' charges, and gives any maximum of the density on a bond between two like atoms of a non-metal or metalloid to those atoms.", "The values leave out spin–orbit coupling.", "The remaining notes are on the crystal's structure and ground state.", "The gap in r²SCAN+rVV10 is typically 20 to 30% too narrow, by our tests.", "With spin–orbit coupling a gap in r²SCAN+rVV10 is usually too narrow, so it needn't be nearer the real one than the gap without."], "structure": {"cell": {"a": 12.233, "b": 5.34, "c": 7.462, "beta": 122.83}, "sites": [["Tl", "4i", 0.0825, 0, 0.3056], ["Tl", "4i", 0.3652, 0, 0.2401], ["C", "4i", 0.3386, 0, 0.8064], ["O", "4i", 0.3333, 0, 0.6302], ["O", "8j", 0.1582, 0.2906, 0.103]], "relaxed_in": "r²SCAN+rVV10", "starting_structure": "a calculated one from the Materials Project"}, "values": {"mean_charges_e": {"Tl": 0.76, "C": 2.31, "O": -1.28}, "mean_basin_volumes_Å3": {"Tl": 28.2, "C": 3.4, "O": 14.2}}, "ground_state": {"method": "r²SCAN+rVV10", "program": "our DFT code", "energy_above_hull_meV_per_atom": 0, "magnetic_order": "none"}, "run_times": {"this_property": ["Our DFT code, r²SCAN+rVV10 single point with Bader charges (12 atoms, 192 k-points): 12 s on 16 vCPUs (AMD EPYC)."]}}